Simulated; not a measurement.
{"film": "amorphous SiOₓ with x = 1.75", "guest": "Ni", "method": "Plane-wave PAW DFT in our DFT code, at Γ, in fixed periodic cells with one added atom of the guest. Many starts were proposed by a learned potential, and r²SCAN found every structure here, with a cutoff of 330 eV, coarse grids and a held total spin. Energies are single points at those structures, with a free spin and the program's search for lower electronic states, in r²SCAN, r²SCAN+rVV10 and PBEsol at 570 eV, and in HSE06 and DD-PBE0 at 510 eV. (The cutoffs are smooth, and the program's warnings quote their upper ends, 10% higher.) Another method may prefer another site, spin or path than r²SCAN's. DD-PBE0 is PBE0 with 1/ε∞ of exact exchange, here 0.43. A full shell with a wide gap was tested for a magnetic state only in r²SCAN. There is no spin–orbit coupling, and no thermal or zero-point term. A cell's highest filled and lowest empty Kohn–Sham levels are given where they lie at the guest, shifted for its images, which can put them outside the gap.", "cells": "The film is modelled by 5 periodic cells, with no surface, which were chosen from 12 for a low energy and a wide gap. Each was built from chosen groups, with no dangling bond, by Wooten, Winer and Weaire's bond switching on our own rough springs, at a chosen 2.2 g/cm³, so its chemistry is assumed, and a deposited film has more defects. The learned potential PET-MAD-S 1.6 then relaxed each, with or without a brief anneal, and kept whichever of 30 or more local disturbances lowered it, and r²SCAN+rVV10 relaxed it to zero stress. This record uses 2 of them.", "check_against_measurements": "We found no measured energy of solution or charge level to check these against. Ten ions' bonds in silica, two silicate glasses and As₂Se₃ were a mean of 3.7% from those in X-ray absorption, and mostly too long, which missed our mark of 3%. The measured ions have compensating charges nearby, which these lack, and six are in a glass of another composition.", "known_errors": "Cells scatter by a median 0.14 eV, and in 10 trials another seed's first search moved the stablest energy by a mean of 0.15 eV (each about 6% of a typical one), and at worst by 0.65 eV. In cells four times as large, 9 energies at charge +1 moved by a mean of 0.02 eV (about 1%), 16 at +2 by 0.10 eV (2%), and 10 at higher charges by 0.25 eV (5%), and at worst by 0.53 eV. About a tenth of charged sites have a potential that is centred away from the guest, and can be further off. VASP's r²SCAN, at the same structures, differed from 21 energies of solution by a mean of 0.04 eV (1.5%). A search twice as hard found a site over 0.1 eV lower for 16 of 81 charges, and ended that much higher for 3. Real films have rarer and deeper sites, and other defects, than a few small cells do, and their density may differ.", "film_alone": {"atoms_in_a_cell": {"Si": 40, "O": 70}, "density_g_per_cm3": 2.28, "r²SCAN_permittivity_at_Γ_as_a_median_of_three_cells": {"static": 4.16, "optical": 2.35}, "gap_at_Γ_eV": {"r²SCAN": 4.88, "r²SCAN+rVV10": 4.83, "PBEsol": 4.38, "HSE06": 5.78, "DD-PBE0": 8.06}}, "definitions": "An energy of solution is that of moving one atom from its own crystal (ferromagnetic fcc Ni, relaxed in each semilocal method on a dense mesh), or from the vacuum, to the lowest site found in a cell. Any electrons go to or from the middle of that method's gap. A real contact sets another Fermi level, and each eV higher adds the charge × 1 eV, so a negative energy needn't mean that the metal dissolves. A charge is the whole cell's, and needn't be the guest's oxidation state. Its images are corrected by Kumagai and Oba's scheme. Charges from −1 to +3 were tried. A learned potential relaxed over 100 starts in a cell, in its voids and its bonds, and at each charge r²SCAN relaxed the lowest few and some others. The guest replaces no atom, so a slow reaction with the film could end lower. A charge has values only if r²SCAN leaves no loose electron, hole or spin in the film in at least half of the cells, though the film's own bonds may take up or give a pair of electrons. A level under 0 or over the gap lies in a band. Two of the film's atoms count as bonded up to 0.33 Å over their covalent radii's sum, unless both are Si, Ge, B or P and they share two or more N, O or C neighbours. A bond is listed as broken or made only if their distance also changes by over 0.5 Å, and a metal's contacts with metals, Si or Ge aren't listed.", "stablest_charge_at_mid-gap": {"r²SCAN": "0", "r²SCAN+rVV10": "0", "PBEsol": "0", "HSE06": "0", "DD-PBE0": "+1"}, "references'_moments_μB": {"the_free_atom": 2.0, "an_atom_of_its_crystal": {"r²SCAN": 0.7, "r²SCAN+rVV10": 0.7, "PBEsol": 0.6}}, "mean_charge_levels_over_the_valence_edge_eV": {"r²SCAN": {"+3/+2": -0.93, "+2/+1": 0.05, "+1/0": 1.55, "0/−1": 3.74}, "r²SCAN+rVV10": {"+3/+2": -0.95, "+2/+1": 0.05, "+1/0": 1.55, "0/−1": 3.71}, "PBEsol": {"+3/+2": -0.88, "+2/+1": -0.42, "+1/0": 0.73, "0/−1": 3.53}, "HSE06": {"+3/+2": -0.32, "+2/+1": 0.55, "+1/0": 2.79, "0/−1": 4.38}, "DD-PBE0": {"+3/+2": 0.67, "+2/+1": 2.13, "+1/0": 4.88, "0/−1": 5.59}}, "methods_agree_on": {"the_stablest_charge": false, "the_sign_from_its_crystal": true, "the_sign_from_the_free_atom": true}, "by_charge": {"+3": {"mean_from_its_crystal_eV": {"r²SCAN": 8.78, "r²SCAN+rVV10": 8.7, "PBEsol": 9.17}, "mean_from_the_free_atom_eV": {"r²SCAN": 4.18, "r²SCAN+rVV10": 3.85, "PBEsol": 3.71, "HSE06": 4.25, "DD-PBE0": 4.09}, "r²SCAN_lowest_sites": {"cell 1": {"charge_correction_in_that_eV": 3.09, "film's_bonds_changed": "none", "cell's_moment_μB": 1.0, "guest's_Hirshfeld_moment_μB": 1.72, "lowest_empty_level": {"over_the_film's_valence_edge_eV": -1.81, "share_on_the_guest": 0.88}}, "cell 2": {"charge_correction_in_that_eV": 2.71, "film's_bonds_changed": {"broken": {"Si–Si": 1}, "made": {"Si–O": 2}}, "neighbours_Å": "O 1.95, O 1.99, O 2.14", "cell's_moment_μB": 1.0, "guest's_Hirshfeld_moment_μB": 0.96, "highest_filled_level": {"over_the_film's_valence_edge_eV": -0.54, "share_on_the_guest": 0.93}, "lowest_empty_level": {"over_the_film's_valence_edge_eV": 0.99, "share_on_the_guest": 0.87}}}}}, "doubts": ["Some of these results are doubtful; see the notes after them."], "notes_on_the_results": {"doubts": ["At charge +3 in cell 1, in r²SCAN, r²SCAN+rVV10, PBEsol, HSE06 and DD-PBE0, a hole lies in the film, or in a new bond between its anions.", "At charge +3 in cell 1, the state in r²SCAN, r²SCAN+rVV10, PBEsol, HSE06 and DD-PBE0 has a moment of about 1 μB, but the structure was found with 3."]}, "run_times": ["the guest's starting places, by geometry alone, 2 runs: 8 to 10 s each on 4 vCPUs (AMD EPYC 9755).", "relaxations with a learned potential, and not DFT, 20 runs (111 atoms): 6 to 23 s each on one shared H100.", "relaxations at each charge, in r²SCAN at the searches' cutoff, in our DFT code, 2 runs (111 atoms): 175 to 249 s each on one H100.", "single points in r²SCAN, then r²SCAN+rVV10, then PBEsol, with the search for lower states, in our DFT code, 12 runs (110 to 111 atoms): 52 to 401 s each on 8 vCPUs (AMD EPYC, AMD EPYC 9755, Intel Xeon 6975P-C, Intel Xeon Platinum 8488C).", "single points in HSE06, then DD-PBE0, with the search for lower states, in our DFT code, 2 runs (110 atoms): 16 to 18 s each on one H200.", "relaxations at each charge, in r²SCAN at the searches' cutoff, in our DFT code (111 atoms): 1,240 s on 4 vCPUs (AMD EPYC 9755).", "single points in HSE06, then DD-PBE0, with the search for lower states, in our DFT code, 10 runs (111 atoms): 26 to 45 s each on one H100.", "relaxations of the film with the guest taken out, in r²SCAN at the searches' cutoff, in our DFT code, 2 runs (110 atoms): 264 to 630 s each on 4 vCPUs (AMD EPYC 9755).", "single points in r²SCAN, with the search for lower states, in our DFT code, 2 runs (110 atoms): 46 to 106 s each on 8 vCPUs (AMD EPYC 9755).", "the free atom in r²SCAN, in our DFT code (1 atoms): 366 s on 8 vCPUs (AMD EPYC).", "the free atom in r²SCAN+rVV10, in our DFT code (1 atoms): 402 s on 8 vCPUs (AMD EPYC).", "the free atom in PBEsol, in our DFT code (1 atoms): 344 s on 8 vCPUs (AMD EPYC).", "the free atom in HSE06, in our DFT code (1 atoms): 171 s on 8 vCPUs (AMD EPYC).", "the free atom in DD-PBE0, in our DFT code (1 atoms): 537 s on 8 vCPUs (Intel Xeon).", "the guest's own crystal, relaxed in r²SCAN, in our DFT code (1 atoms): 9 s on 8 vCPUs (AMD EPYC).", "the guest's own crystal, relaxed in r²SCAN+rVV10, in our DFT code (1 atoms): 8 s on 8 vCPUs (AMD EPYC).", "the guest's own crystal, relaxed in PBEsol, in our DFT code (1 atoms): 8 s on 8 vCPUs (AMD EPYC)."]}